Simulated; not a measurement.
{"formula": "Sc2Mg5Zn", "space_group": "Amm2", "property": "optical response and colour of a metal", "method": {"name": "r²SCAN", "program": "dft", "known_error": "In our tests on 21 metals, its reflectance near 633 nm missed the measured one by 4 percentage points in the median, but by 19 to 28 in copper, TiN and AuAl₂, and in an earlier test by 38 in VN."}, "notes": ["The spectrum is that of independent particles, without local fields or spin–orbit coupling. The free electrons' damping isn't calculated, but taken as 0.1 eV. The transitions between bands are smeared by 0.1 eV, and their lifetimes, which would smooth peaks and dips, are left out.", "A reflectance is a flat surface's at normal incidence, and the colour is that of its mirror reflection in daylight. They and ε are means over polarisations. The film is free-standing and has that mean ε, and the sunlight is AM1.5G. The sphere is far smaller than the wavelength, and a value for a range is a mean over photon energy.", "The lowest plasmon is taken as the first energy at which ε₁ rises through zero with an ε₂ under 2, or under 5 if that zero is sharp. The strongest peak of energy loss can lie far higher. Over 8 eV ε₁ often grazes zero, so the plasmon can be many eV wide, and another zero could have counted. Its energy hasn't been tested against measurement."], "values": {"unscreened_plasma_energy_of_free_electrons_eV": 3.99, "least_unscreened_plasma_energy_over_polarisations_eV": 3.66, "polarisation_of_plasmon_and_onset": "along b", "lowest_plasmon_eV": 11.81, "interband_onset_eV": null, "reflectance_percent": {"450 nm": 51, "550 nm": 61, "633 nm": 63, "650 nm": 63}, "permittivity_at_633_nm": {"ε1": -9.5, "ε2": 18}, "interband_ε2": {"0.5 eV": 70, "0.75 eV": 46, "1 eV": 32, "1.25 eV": 25, "1.5 eV": 25, "2 eV": 17, "3 eV": 11, "5 eV": 5.0}, "plasmonic_quality_−ε1/ε2_at_633_nm": 0.52, "colour_CIELAB": {"L*": 82, "a*": 0, "b*": 9, "C*": 9}, "sunlight_absorbed_by_an_opaque_piece_percent": 36, "daylight_through_a_10_nm_film_percent": 30, "width_of_hyperbolic_range_eV": 0.0, "absorption_of_a_small_sphere_in_water_um2_per_um3": {"400 to 700 nm": 21, "700 to 1350 nm": 5.2}, "mean_interband_ε2_from_800_to_2500_nm": 36}, "structure": {"cell": {"a": 4.948, "b": 6.185, "c": 11.187}, "sites": [["Sc", "2a", 0, 0, 0], ["Sc", "2b", 0.5, 0, 0.3552], ["Mg", "2a", 0, 0, 0.514], ["Mg", "4d", 0, 0.2474, 0.7598], ["Mg", "4e", 0.5, 0.2493, 0.6026], ["Zn", "2b", 0.5, 0, 0.8543]], "relaxed_in": "r²SCAN", "starting_structure": "a calculated one from the Open Quantum Materials Database"}, "ground_state": {"method": "r²SCAN", "program": "dft", "energy_above_hull_meV_per_atom": 54, "magnetic_order": "none"}, "notes_on_the_results": {"notes": ["The free electrons' plasma energy is 3.99 eV (3.7 along a, 4.2 along b and 4.1 along c). The plasmon is given for light polarised along b, where the crystal conducts best. With the transitions between bands, the lowest plasmon lies at 11.81 eV, where that polarisation's ε₁ rises through zero and ε₂, with the free electrons' part, is 0.17.", "For light polarised along b, the ε₂ of the transitions between bands is already over 1 at 0.3 eV, the lowest energy that is looked at, so no onset is given. A clear window, in which it stays under 1 just above the plasmon, is looked for only where the plasmon lies under 5 eV.", "At 633 nm, by axis, ε is −17 + 22i along a, −6.8 + 13i along b and −4.5 + 20i along c. Depending on the polarisation, it reflects 72% along a, 60% along b and 58% along c, a contrast of 14 points.", "The absorption of a small sphere of it in water has no strong, clear peak between 0.5 and 5 eV, but rises to 89 μm² per μm³ by 5 eV. The sphere's plasmon needs ε₁ near −3.5 and a small ε₂."]}, "run_times": {"this_property": ["r²SCAN single point with independent-particle optics (8 atoms, 360 k-points, 180-point k-mesh for the optics, 104 bands, k·p interpolation between the k-points): 67 s on 4 vCPUs (AMD EPYC)."]}}